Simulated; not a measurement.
{"formula": "BaYPt2Ga2", "space_group": "P-3m1", "property": "Bader charges", "method": {"name": "r²SCAN, with Bader's analysis of the density", "program": "our DFT code", "known_error": "In our tests on over 100 crystals, our DFT code's and VASP's mean charges of an element differed by 0.01 e in the median, and by about 0.3 e at most, in perchlorates, where our DFT code's match a calculation with all the electrons."}, "notes": ["A Bader charge is not an oxidation state: in a salt it's usually smaller, and in an alloy it also counts how the atoms share the space.", "Our own script averages the atoms' charges, and gives any maximum of the density on a bond between two like atoms of a non-metal or metalloid to those atoms.", "Electrons between the atoms, as in an electride, count as an atom's unless the density has a maximum there.", "The values leave out spin–orbit coupling."], "values": {"mean_charges_e": {"Ba": 1.29, "Y": 1.77, "Pt": -1.58, "Ga": 0.05}, "mean_basin_volumes_Å3": {"Ba": 28.0, "Y": 14.3, "Pt": 29.6, "Ga": 19.0}}, "structure": {"cell": {"a": 4.455, "c": 8.116}, "sites": [["Ba", "1a", 0, 0, 0], ["Y", "1b", 0, 0, 0.5], ["Pt", "2d", "1/3", "2/3", 0.3056], ["Ga", "2d", "1/3", "2/3", 0.7024]], "relaxed_in": "r²SCAN", "starting_structure": "a calculated one from the Alexandria database"}, "ground_state": {"method": "r²SCAN", "program": "our DFT code", "energy_above_hull_meV_per_atom": 38, "magnetic_order": "none"}, "run_times": {"this_property": ["Our DFT code, r²SCAN single point with Bader charges (6 atoms, 726 k-points): 17 s on 4 vCPUs (AMD EPYC)."]}}